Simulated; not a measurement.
{"formula": "Ga8As7P", "space_group": "F-43m", "property": "effective masses", "method": {"name": "r²SCAN without spin–orbit coupling or phonons, as the bare bands' conductivity masses, averaged over each edge's carriers at 300 K", "program": "The DFT code and BoltzTraP2 26.3.1", "known_error": "In our tests against HSE06 with spin–orbit coupling, r²SCAN's mean masses were 8% off for the electrons of 12 semiconductors and 13% off for the holes of nine, which were mostly too light."}, "notes": ["The distance to the next band is the least at one k-point, among the states within 0.1 eV of the edge.", "Spin–orbit coupling splits a degenerate valence top, and in our tests on nine cubic crystals made the holes' density-of-states mass 1.8 times lighter.", "The calculated cell is nearly 8 copies of a smaller one. That folds the bands, so the next band can be the same one, brought from another wavevector.", "The remaining notes are on the crystal's structure and ground state.", "The gap in r²SCAN is typically 20 to 30% too narrow, by our tests."], "structure": {"cell": {"a": 11.278}, "sites": [["Ga", "16e", 0.1251, 0.1251, 0.1251], ["Ga", "16e", 0.6227, 0.6227, 0.6227], ["As", "4a", 0, 0, 0], ["As", "24g", -0.0001, 0.25, 0.25], ["P", "4b", 0.5, 0.5, 0.5]], "relaxed_in": "r²SCAN", "starting_structure": "an ordered model of a disordered alloy, made by putting other elements into a structure from the Materials Project or the Crystallography Open Database and relaxing it with the learned potential PET-OMat"}, "values": {"electron_mass_mₑ": 0.071, "electron_density_of_states_mass_mₑ": 0.066, "effective_density_of_conduction_states_at_300_K_per_cm3": 4.3e+17, "distance_to_the_next_conduction_band_eV": 0.22, "hole_mass_mₑ": 0.37, "hole_density_of_states_mass_mₑ": 1.2, "effective_density_of_valence_states_at_300_K_per_cm3": 3.5e+19, "distance_to_the_next_valence_band_eV": 0.0}, "ground_state": {"method": "r²SCAN", "program": "dft", "energy_above_hull_meV_per_atom": 3, "magnetic_order": "none"}, "notes_on_the_results": {"notes": ["Three bands meet at the valence top."]}, "run_times": {"this_property": ["r²SCAN single point with band energies (16 atoms, 3×3×3 k-mesh, bands at 16 k-points): 18 s on 4 vCPUs (AMD EPYC).", "r²SCAN single point with band energies, 5 runs (16 atoms, 3×3×3 k-mesh): from 18 s (bands at 73 k-points) to 46 s (bands at 320 k-points) on 16 vCPUs, summing to 2.7 min.", "BoltzTraP2, band interpolation and Boltzmann transport (16 atoms, 8 bands, 399 irreducible k-points): 11 s on 4 vCPUs (AMD EPYC).", "Together these used 45 vCPU-minutes."]}}